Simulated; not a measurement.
{"conductor": "TiC (rock salt)", "boundary": "Σ5 (310)[001] symmetric tilt boundary", "disorientation_deg": 36.9, "series": ["The resistance of grain boundaries in TiC (rock salt): symmetric tilt about [001]", "The resistance of grain boundaries in TiC (rock salt): the misorientation of the (310) twin, on other planes through [001]", "The resistance of the Σ5 (310)[001] symmetric tilt boundary in cubic conductors"], "method": "Landauer transmission at zero bias between two semi-infinite perfect crystals, from plane-wave PAW DFT in our DFT code, in r²SCAN, PBEsol and LAK (the meta-GGA of Lebeda, Aschebrock and Kümmel), all on one structure. The junction's potential comes from a slab of 400 atoms, with about 25 Å or more of each crystal, k-points that span 57 Å or more, Fermi–Dirac occupations at 300 K and no search for lower electronic states. Each crystal's potential comes from a bulk run of its own. The plane waves fade out smoothly around 390 eV in r²SCAN, 390 eV in PBEsol and 570 eV in LAK. The conductance per area, G, is averaged over the electrons' energies at 300 K, with the atoms at rest, and is summed over 1,091 inequivalent k-points in r²SCAN, which the program refined. With G₁ and G₂ the perfect crystals' ballistic conductances, the specific resistance is 1/G − (1/G₁ + 1/G₂)/2, a formula that takes the arriving electrons' directions to be randomised. 1 fΩ m² is 10⁻¹⁵ Ω m². In r²SCAN, PBEsol and LAK we left out the program's second self-consistent run, at 300 K and on refined k-points.", "structure_found_by": "The clean boundary is flat, ordered and at 0 K. 2,332 trials on interatomic potentials, ranked by the learned potential PET-MAD, proposed its forms, at the crystal's own composition. r²SCAN relaxed the best in a periodic bicrystal, whose boundaries are about 13 Å apart, and this is the lowest that ended soundly, or the simplest that ties with it. It was then set between two perfect crystals at r²SCAN's lattice, which were held at the offset of that bicrystal's grains, and r²SCAN relaxed the 18 Å between them again, in a slab with about 7 Å or more of each.", "tests": "On 15 ordered grain boundaries in 11 conductors, 25 Å of each crystal in the slab changed the resistance by at most 0.5%. Relaxing a region about 10 Å thicker around each of those boundaries changed its resistance by at most 2%. As a second code, SIESTA with TBtrans repeated 200 of our smaller ordered boundaries in PBEsol, on the same structures and by the same formula. Of those, 95 had a guest, and 183 were drawn at random. It gave no result on 2 more. Our DFT code's whole resistance differed from SIESTA's by a median 1.3%, and by at most 20%.", "lab_check": "We found no usable measurement of the resistance of a boundary or fault in such a compound. On elemental metals' clean boundaries this method missed its lab check, as in earlier studies, since real polycrystals resisted up to several times as much.", "doubts": ["Some of these results are doubtful; see the notes after them."], "results": {"r²SCAN": {"specific_resistance_fOhm_m2": 25.5, "conductance_per_fOhm_m2": 0.03492, "perfect_crystal's_ballistic_conductance_per_fOhm_m2": 0.314, "percent_of_channels_reflected": 88.9, "program's_estimate_of_the_k_sum's_error_in_the_conductance_percent": 0.9}, "PBEsol": {"specific_resistance_fOhm_m2": 23.5, "conductance_per_fOhm_m2": 0.03742, "perfect_crystal's_ballistic_conductance_per_fOhm_m2": 0.314, "percent_of_channels_reflected": 88.1, "program's_estimate_of_the_k_sum's_error_in_the_conductance_percent": 0.9}, "LAK": {"specific_resistance_fOhm_m2": 25.2, "conductance_per_fOhm_m2": 0.03524, "perfect_crystal's_ballistic_conductance_per_fOhm_m2": 0.318, "percent_of_channels_reflected": 88.9, "program's_estimate_of_the_k_sum's_error_in_the_conductance_percent": 0.9}}, "range_across_methods_as_percent_of_their_mean": 7.8, "resistivity_that_one_such_boundary_across_a_line_every_10_nm_would_add_uOhm_cm": {"r²SCAN": 255, "PBEsol": 235, "LAK": 252}, "copper_calculated_likewise": {"boundary": "Σ5 (210)[001] symmetric tilt boundary", "specific_resistance_fOhm_m2": {"r²SCAN": 0.142, "PBEsol": 0.14, "LAK": 0.146}, "this_boundary's_over_that": {"r²SCAN": 180, "PBEsol": 170, "LAK": 170}}, "the_boundary": {"about": "In r²SCAN, for the clean boundary in the periodic bicrystal. A bond joins unlike atoms within 2.7 Å. An atom is disturbed if its neighbours lie, as a root mean square, over a tenth of the shortest bond from their places in either grain.", "lattice_constants_A": [4.328, 4.328, 4.328], "energy_J_m2": 2.71, "excess_volume_A3_per_A2": 0.51, "repeat's_area_A2": 59.2, "the_boundary's_plane_is": "no mirror or glide plane", "disturbed_atoms_per_nm2": 57.4, "net_bonds_missing_per_nm2": 13.5, "shortest_distances_A": {"bicrystal": {"C–C": 1.43, "C–Ti": 2.0, "Ti–Ti": 2.79}, "bulk": {"C–C": 3.06, "C–Ti": 2.16, "Ti–Ti": 3.06}}}, "its_electrons": {"method": "r²SCAN", "percent_reflected_at_0.15_eV_below_the_Fermi_level_at_it_and_0.15_eV_above": [90, 89, 85], "least_and_most_Bader_charge_e": {"between_the_crystals": {"C": [-2.01, -0.8], "Ti": [1.6, 1.8]}, "in_the_lower_crystal": {"C": -1.79, "Ti": 1.79}}}, "structure": {"repeat_in_the_plane_A": [[4.3276, 6.8425, 0.0], [-4.3276, 6.8425, 0.0]], "lower_crystal": {"fills_the_heights_below_A": 3.584, "vectors_A": [[-4.3276, 0.0, 0.0], [0.0, -6.8425, 0.0], [2.1638, -2.0527, 0.6842]], "atoms_A": [["Ti", -5.402, 7.314, 3.927], ["C", -3.238, 5.946, 6.664]]}, "atoms_between_A": [["C", 1.089, 7.318, 3.928], ["C", -3.239, 7.318, 3.927], ["Ti", 3.253, 7.318, 3.931], ["Ti", -1.074, 7.318, 3.93], ["C", 3.253, 5.264, 4.605], ["C", -1.074, 5.262, 4.603], ["Ti", -3.239, 5.267, 4.607], ["Ti", 1.09, 5.267, 4.607], ["C", 1.09, 10.055, 5.293], ["C", 1.09, 3.212, 5.293], ["Ti", -1.075, 3.215, 5.29], ["Ti", -1.075, 10.057, 5.29], ["C", 3.252, 8.007, 5.986], ["C", -1.075, 8.006, 5.979], ["Ti", -3.239, 8.004, 5.965], ["Ti", 1.089, 8.005, 5.965], ["C", -3.242, 5.948, 6.659], ["Ti", -1.075, 5.948, 6.642], ["C", 1.089, 5.949, 6.661], ["Ti", 3.252, 5.947, 6.649], ["Ti", 1.092, 3.889, 7.328], ["C", -1.077, 10.736, 7.346], ["Ti", 1.089, 10.735, 7.327], ["C", -1.076, 3.897, 7.36], ["Ti", -1.078, 1.846, 8.001], ["Ti", -1.077, 8.69, 8.004], ["C", 1.084, 1.855, 8.053], ["C", 1.089, 8.696, 8.056], ["Ti", -3.239, 6.635, 8.658], ["Ti", 1.082, 6.634, 8.656], ["C", -1.074, 6.63, 8.684], ["C", 3.25, 6.646, 8.72], ["Ti", -1.084, 4.579, 9.368], ["Ti", -1.08, 11.397, 9.382], ["C", 1.094, 11.412, 9.398], ["C", 1.086, 4.566, 9.399], ["Ti", 1.076, 2.498, 10.05], ["Ti", 1.093, 9.341, 10.051], ["C", -1.073, 9.374, 10.145], ["C", -1.079, 2.542, 10.204], ["Ti", -1.075, 7.316, 10.646], ["Ti", 3.246, 7.284, 10.666], ["C", -3.281, 7.297, 10.767], ["C", 1.094, 7.287, 10.792], ["Ti", -3.237, 5.245, 11.29], ["Ti", 1.118, 5.224, 11.294], ["C", 3.265, 5.215, 11.394], ["C", -1.067, 5.285, 11.536], ["Ti", -1.08, 3.288, 12.15], ["Ti", -1.083, 10.031, 12.19], ["C", 1.102, 10.096, 12.456], ["C", 1.055, 3.251, 12.455], ["C", -1.472, 6.178, 12.655], ["C", -1.095, 7.698, 12.715], ["C", 2.969, 5.656, 12.721], ["Ti", -3.123, 7.957, 12.723], ["Ti", 0.994, 7.969, 12.732], ["C", -1.066, 11.852, 13.98], ["Ti", 1.034, 11.934, 14.067], ["Ti", 1.201, 5.021, 14.079], ["C", 1.067, 7.067, 14.645], ["C", -3.29, 7.107, 14.664], ["Ti", 3.234, 7.117, 14.793], ["Ti", -1.089, 7.196, 14.793], ["C", -1.095, 2.275, 15.355], ["C", -1.083, 9.092, 15.438], ["Ti", 1.091, 9.099, 15.508], ["Ti", 1.053, 2.251, 15.516], ["C", 1.102, 11.168, 15.962], ["C", 1.062, 4.312, 15.984], ["Ti", -1.084, 11.146, 16.046], ["Ti", -1.086, 4.264, 16.186], ["C", 3.238, 6.386, 16.732], ["C", -1.089, 6.356, 16.739], ["Ti", 1.057, 6.361, 16.781], ["Ti", -3.24, 6.365, 16.786], ["C", 1.074, 8.435, 17.435], ["C", -3.254, 8.432, 17.437], ["Ti", -1.088, 8.433, 17.487], ["Ti", 3.235, 8.401, 17.499], ["C", -1.09, 3.643, 18.107], ["C", -1.088, 10.487, 18.12], ["Ti", 1.061, 10.473, 18.174], ["Ti", 1.094, 3.63, 18.174], ["Ti", 3.238, 5.673, 18.804], ["C", 1.076, 5.686, 18.797], ["C", -3.255, 5.686, 18.797], ["Ti", -1.089, 5.689, 18.829], ["C", 3.238, 7.744, 19.489], ["C", -1.088, 7.735, 19.497], ["Ti", 1.073, 7.733, 19.51], ["Ti", -3.253, 7.733, 19.512], ["C", 1.075, 9.801, 20.172], ["C", 1.075, 2.957, 20.173], ["Ti", -1.089, 9.799, 20.192], ["Ti", -1.089, 2.952, 20.201], ["C", -1.089, 11.848, 20.867], ["C", -1.089, 5.002, 20.866], ["Ti", 1.076, 5.008, 20.87], ["Ti", 1.073, 11.851, 20.87], ["C", 1.075, 7.057, 21.543], ["C", -3.254, 7.057, 21.543], ["Ti", -1.089, 7.057, 21.547], ["Ti", 3.238, 7.052, 21.544]], "upper_crystal": {"fills_the_heights_above_A": 21.888, "vectors_A": [[4.3276, 0.0, 0.0], [0.0, 6.8425, 0.0], [-2.1638, 2.0527, 0.6842]], "atoms_A": [["Ti", 5.402, 6.371, 16.756], ["C", 3.238, 7.739, 19.493]]}}, "notes_on_the_results": {"doubts": ["In the transmission's longer slab r²SCAN leaves a force of 0.11 eV/Å on a relaxed atom."]}, "run_times": ["r²SCAN relaxation between two leads, in our DFT code (184 atoms): 267 s on 32 vCPUs (AMD EPYC).", "r²SCAN transmission in our DFT code (400 atoms): 670 s on one H100.", "PBEsol transmission in our DFT code (400 atoms): 750 s on one H100.", "LAK transmission in our DFT code (400 atoms): 1,081 s on one H100."]}